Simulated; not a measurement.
{"formula": "Ce2Pt2Pb", "space_group": "P4/mbm", "property": "magnetic ground state among collinear orders", "method": {"name": "r²SCAN", "program": "dft", "known_error": "On compounds of Ce, Yb and the actinides in our tests, it told rightly whether a magnet has a net moment or is an antiferromagnet in 29 of 41, and gave moments to 30 of 43 that have no magnetic order. Its competing phases and elements may have used any of our builds. Put on one zero, their energies agreed within 0.13 meV per atom in nine of ten, but about one magnetic run in fifty ended in another state."}, "notes": ["The moments are spins alone, and a site's is that within a sphere whose radius is about 0.4 of its atom's shortest bond.", "The values with spin–orbit coupling rest on a further run, with no atom moved and the spins started along c. All the others leave it out. A small change in Ce's spin doesn't show that the coupling matters little.", "r²SCAN leaves the 4f electron of trivalent Ce at the Fermi level, which can make an insulator a metal. A partly filled 4f shell has several states in r²SCAN, and a calculation can end in one that is up to 0.1 eV per atom above the lowest.", "r²SCAN can give a metal moments that are too large, or that the real one lacks, and can choose the wrong order.", "The moment on Ce is the spin alone, without the orbital moment, which opposes the spin and is usually larger."], "caution": "Some of these results are doubtful; see the notes after them.", "structure": {"cell": {"a": 7.98, "c": 3.783}, "sites": [["Ce", "4g", 0.1752, 0.6752, 0], ["Pt", "4h", 0.3741, 0.8741, 0.5], ["Pb", "2b", 0, 0, 0.5]], "relaxed_in": "r²SCAN", "starting_structure": "a calculated one from the Alexandria database"}, "values": {"magnetic_order": "antiferromagnetic", "kind_of_order_is_decided_in_this_method": false, "net_moment_μB_per_formula_unit": 0.0, "site_moments_μB": {"Ce": [0.81, -0.81]}, "with_spin_orbit": {"sizes_of_spin_moments_μB": {"Ce": 0.75}}, "without_it_on_the_same_k_points": {"sizes_of_spin_moments_μB": {"Ce": 0.81}}, "list_of_orders": [{"order": "the ground state's order (spins opposed in none of the Ce–Ce pairs at 3.77 Å, all at 3.92 Å, half at 4.17 Å and all at 5.89 Å)", "energy_meV_per_magnetic_atom": -9.6}, {"order": "spins opposed in none of the Ce–Ce pairs at 3.77 Å, none at 3.92 Å, half at 4.17 Å and all at 5.89 Å", "energy_meV_per_magnetic_atom": -7.2}, {"order": "spins opposed in none of the Ce–Ce pairs at 3.77 Å, all at 3.92 Å, half at 4.17 Å and none at 5.89 Å", "energy_meV_per_magnetic_atom": -5.5}, {"order": "spins opposed in all of the Ce–Ce pairs at 3.77 Å, none at 3.92 Å, all at 4.17 Å and none at 5.89 Å", "energy_meV_per_magnetic_atom": -3.1}, {"order": "parallel spins", "energy_meV_per_magnetic_atom": 0}]}, "ground_state": {"method": "r²SCAN", "program": "dft", "energy_above_hull_meV_per_atom": 0}, "notes_on_the_results": {"notes": ["By their coarse meshes of k-points, the list's energies can be several meV off.", "The magnetic order is undecided, since the lowest states are too close to rank with confidence. One of them has a net moment of 1.8 μB per formula unit, and the values are for another. Spins are parallel out to 3.78 Å, and opposed in all of the Ce–Ce pairs at 3.96 Å and in half at 4.16 Å. The spins form alternating (100) layers, 1.2 to 2.8 Å apart.", "This is the lowest state found from 12 collinear starts. The list's distances and energies, per Ce, are from rougher runs with fewer k-points, on the structure relaxed from parallel spins. With the two compared states relaxed and with the full k-points, this state lies 1.2 meV per Ce below parallel spins. The list leaves out further states, from −2.3 up.", "In its magnetic order, a distortion shifts atoms by up to 0.01 Å, which is averaged out in the structure that is given."]}}